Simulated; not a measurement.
{"formula": "CaSiO3", "space_group": "P2_1/c", "property": "point defect", "of": {"defect": "Cl on O's site", "site": ["O", "4e", 0.2369, 0.6278, 0.0099]}, "method": {"name": "HSE06 supercell at one k-point, with the atoms held where r²SCAN left them after a search in PBEsol, and corrected for its size", "program": "VASP 6.6.1, with our DFT code for the band gap and the permittivities, and pydefect 0.10.1 for the correction", "known_error": "Twenty donors' levels were 0.13 eV from measured ones on average, but the eight deeper than 0.1 eV were 0.3 off and the worst 1.2."}, "notes": ["Only the nearest neighbours are listed, so longer bonds may be left out.", "The remaining notes are on the crystal's structure and ground state.", "The gap in r²SCAN is typically 20 to 30% too narrow, by our tests."], "caution": "Some of these results are doubtful; see the notes after them.", "structure": {"cell": {"a": 7.075, "b": 7.32, "c": 15.417, "beta": 95.51}, "sites": [["Ca", "4e", 0.0289, 0.1246, 0.2527], ["Ca", "4e", 0.2601, 0.6266, 0.5998], ["Ca", "4e", 0.2632, 0.1218, 0.602], ["Si", "4e", 0.2306, 0.1584, 0.9075], ["Si", "4e", 0.2306, 0.5924, 0.9076], ["Si", "4e", 0.4434, 0.6238, 0.3015], ["O", "4e", 0.0346, 0.6392, 0.8494], ["O", "4e", 0.0358, 0.1124, 0.8479], ["O", "4e", 0.2337, 0.1223, 0.0092], ["O", "4e", 0.2369, 0.6278, 0.0099], ["O", "4e", 0.2725, 0.1242, 0.39], ["O", "4e", 0.2997, 0.6238, 0.2144], ["O", "4e", 0.3299, 0.1253, 0.201], ["O", "4e", 0.4063, 0.6967, 0.8644], ["O", "4e", 0.4076, 0.0556, 0.8642]], "relaxed_in": "r²SCAN", "starting_structure": "a measured one from the Crystallography Open Database"}, "values": {"host_band_gap_eV": 6.71, "stable_charges": [1, -1], "transition_levels": [{"charges": "+1/-1", "above_valence_band_eV": 5.01, "below_conduction_band_eV": 1.7}]}, "ground_state": {"method": "r²SCAN", "program": "our DFT code", "energy_above_hull_meV_per_atom": 0, "magnetic_order": "none"}, "notes_on_the_results": {"notes": ["Charges from +1 to −1 were calculated, in a supercell of 120 atoms whose images lie 10.2 Å apart. There, at one mean-value k-point, away from Γ, VASP relaxed 13 defect structures with PBEsol, and then, with r²SCAN, the best at each charge that the defect held. A relaxation stops, often at its first step in the second functional, once it is predicted to gain under 4 meV more in the first or 8 meV in the second, and that gain is counted. One that runs out of steps may have up to 50 meV left. The size correction (after Kumagai and Oba) uses a static permittivity of 6.8 to 7.3 by axis. Of three sites it is on the one that is lowest at a charge of +1, by 0.26 and 1.01 eV in PBEsol. Its other charges were started only there, and on another site its levels may differ. Of the nine sites that O has, only three were calculated.", "VASP then ran HSE06 on three of the defect's structures and on the perfect cell, with the atoms held. Those are the states that were stable in r²SCAN or might become so, and the hybrid hasn't tested any other charge. The valence-band top is the perfect cell's highest level, moved by r²SCAN's step from its k-point to the true top, and the gap of 6.7 eV is HSE06's by our DFT code.", "As the Fermi level rises through the gap, the defect's charge goes from +1 to −1. (+1/−1) lies 5.01 eV above the valence-band top and 1.70 eV below the conduction-band bottom. It takes more than one electron at once (negative U), and there the charge 0 lies 0.23 eV higher.", "Counting from the valence-band top, the study from r²SCAN's energies, in the same gap, has (+1/−1) at 4.96 eV.", "At a charge of +1, it has 1 Si at 2.11 Å and 2 Ca at 2.58 to 2.69 Å, where O had 1 Si at 1.60 Å and 2 Ca at 2.27 to 2.31 Å, and lies 0.6 Å off the site. At a charge of −1, it has 3 Ca at 2.60 to 2.76 Å, 7 O at 2.65 to 3.06 Å and 3 Si at 2.66 to 2.97 Å, where O had 1 Si at 1.60 Å, 2 Ca at 2.27 to 2.31 Å and 2 O at 2.64 to 2.69 Å, and lies 1.7 Å off the site.", "HSE06 often makes so wide a gap too narrow, by a few tenths of an eV or, in the widest, by over 2 eV, so levels may lie further from one edge or both than is given, and one just inside the true gap may be missed."]}, "run_times": {"this_property": ["Our DFT code, r²SCAN single point (60 atoms, 18 k-points): 12 s on 16 vCPUs (AMD EPYC).", "Our DFT code, HSE06 single point with band energies (60 atoms, 8 k-points, bands at 1 k-point): 2.9 min on 32 vCPUs (AMD EPYC).", "Our DFT code, r²SCAN single point with band energies (60 atoms, 24 k-points, bands at 4 k-points): 21 s on 16 vCPUs (AMD EPYC).", "Our DFT code, r²SCAN DFPT Γ-point phonons, permittivity and Born charges with their ground state (60 atoms, 18 k-points, further k-points of its own for the field's response): 5.3 min on 16 vCPUs (AMD EPYC).", "pydefect, finite-size charge corrections, 14 runs: 2 to 4 s each on 4 vCPUs (AMD EPYC), summing to 40 s.", "Its runs, timed or not, include those on the perfect crystal, and the semilocal search for the defect's structures."]}}